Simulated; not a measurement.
{"formula": "ScPt9Ga2", "space_group": "P4/mmm", "property": "Bader charges", "method": {"name": "r²SCAN, with Bader's analysis of the density", "program": "our DFT code", "known_error": "In our tests on over 100 crystals, our DFT code's and VASP's mean charges of an element differed by 0.01 e in the median, and by about 0.3 e at most, in perchlorates, where our DFT code's match a calculation with all the electrons."}, "notes": ["Sites are numbered by element in the order of the structure's list, and are given only where an element's atoms differ by 0.05 e or more.", "A Bader charge is not an oxidation state: in a salt it's usually smaller, and in an alloy it also counts how the atoms share the space.", "Our own script averages the atoms' charges, and gives any maximum of the density on a bond between two like atoms of a non-metal or metalloid to those atoms.", "Electrons between the atoms, as in an electride, count as an atom's unless the density has a maximum there.", "The values leave out spin–orbit coupling."], "structure": {"cell": {"a": 3.937, "c": 11.773}, "sites": [["Sc", "1a", 0, 0, 0], ["Pt", "1c", 0.5, 0.5, 0], ["Pt", "2e", 0, 0.5, 0.5], ["Pt", "2h", 0.5, 0.5, 0.3355], ["Pt", "4i", 0, 0.5, 0.1706], ["Ga", "2g", 0, 0, 0.3372]], "relaxed_in": "r²SCAN", "starting_structure": "a calculated one from the Alexandria database"}, "values": {"mean_charges_e": {"Sc": 1.72, "Pt": -0.41, "Ga": 0.98}, "charges_of_unlike_sites_e": {"Pt1": -0.55, "Pt2": -0.35, "Pt3": -0.33, "Pt4": -0.44}, "mean_basin_volumes_Å3": {"Sc": 9.0, "Pt": 17.0, "Ga": 10.4}}, "ground_state": {"method": "r²SCAN", "program": "our DFT code", "energy_above_hull_meV_per_atom": 7, "magnetic_order": "none"}, "run_times": {"this_property": ["Our DFT code, r²SCAN single point with Bader charges (12 atoms, 486 k-points): 53 s on 4 vCPUs (Intel Xeon)."]}}